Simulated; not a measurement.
{"formula": "SrCaMg2F8", "space_group": "I-4", "property": "piezoelectric response", "method": {"name": "r²SCAN, from the Berry phases and stresses of strained cells, the Born charges and the vibrations at Γ, at 0 K", "program": "dft", "known_error": "In our tests of r²SCAN on three crystals like wurtzite, d₃₃ was 2 to 20% from the measured one, and a soft crystal's coefficients, or those whose electrons' and atoms' parts largely cancel, can be much further off."}, "notes": ["The coefficients are the independent ones of one domain, in Voigt's notation, with x along a and y in the plane of a and b. e is for a held strain, and d for a free crystal. Both change sign in the inverted crystal.", "The remaining notes are on the crystal's structure and ground state.", "The gap of a halide in r²SCAN is typically 25 to 35% too narrow, by our tests."], "values": {"largest_longitudinal_e_C_per_m2": null, "largest_longitudinal_d_pC_per_N": null, "largest_shear_d_pC_per_N": null, "size_of_hydrostatic_d_pC_per_N": null, "largest_longitudinal_g_mV_m_per_N": null, "largest_thickness_coupling_k2_percent": null, "largest_shear_thickness_coupling_k2_percent": null, "largest_clamped_film_e31f_C_per_m2": null, "largest_harvesting_figure_GPa": null, "e_C_per_m2": null, "d_pC_per_N": null}, "structure": {"cell": {"a": 5.33, "c": 11.206}, "sites": [["Sr", "2a", 0, 0, 0], ["Ca", "2c", 0, 0.5, 0.25], ["Mg", "2b", 0, 0, 0.5], ["Mg", "2d", 0, 0.5, 0.75], ["F", "8g", 0.165, 0.252, 0.4089], ["F", "8g", 0.1827, 0.749, 0.8346]], "relaxed_in": "r²SCAN", "starting_structure": "a calculated one from the Alexandria database"}, "ground_state": {"method": "r²SCAN", "program": "dft", "energy_above_hull_meV_per_atom": 67, "magnetic_order": "none"}, "notes_on_the_results": {"notes": ["No reliable coefficients were found. With the atoms free, the lowest eigenvalue of the elastic constants, which counts a shear's constant twice, is −48.2 GPa, and still −35.2 GPa with the vibrations and strains stiffened by their likely error, so in this method the structure is mechanically unstable. The lowest eigenvalue belongs to a strain in the proportions ε₁ = −0.3, ε₂ = 0.3, ε₆ = 1, with x along a and y in the plane of a and b. What the strained cells gave in r²SCAN follows. Those numbers are for a cell that is held in this shape, and don't count as results. Elastic constants, with the atoms free and no field: C₁₁ = 116, C₁₂ = 65.0, C₁₃ = 41.8, C₃₃ = 107, C₄₄ = 20.3, C₆₆ = −7.4 and C₁₆ = 28.7 GPa. Piezoelectric stress coefficients, with x along a and y in the plane of a and b: e₁₄ = −0.05, e₁₅ = −0.24, e₃₁ = −0.16 and e₃₆ = −0.05 C/m²."]}, "run_times": {"this_property": ["r²SCAN DFPT Γ-point phonons, permittivity and Born charges with their ground state (12 atoms, 75 k-points, further k-points of its own for the field's response): 37 s on 16 vCPUs (Intel Xeon).", "r²SCAN single point with Berry-phase polarisation, 5 runs (12 atoms, 5×5×5 k-mesh): 17 to 56 s each on 4 vCPUs (Intel Xeon), summing to 2.9 min.", "Together these used 21 vCPU-minutes."]}}